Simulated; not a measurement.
{"formula": "Rb2S", "space_group": "Fm-3m", "property": "Seebeck coefficient against doping and temperature", "of": {"carriers": "electrons"}, "method": {"name": "Boltzmann equation at a constant relaxation time, on r²SCAN's bands with spin–orbit coupling and without rVV10", "program": "The DFT code and BoltzTraP2 26.3.1", "known_error": "In our only tests with gaps over 1 eV in r²SCAN, on three oxides and TiCoSb, whose gaps reach 2.2 eV, it fell short of all 14 measured coefficients, typically by a third."}, "notes": ["BoltzTraP2 interpolated the bands from 55 k-points that symmetry leaves distinct, and misses further points near the edges by about 1 meV.", "Each mass is that of one parabolic band with as many electrons and the same conductivity or Seebeck coefficient.", "While one sign of carrier conducts, the coefficient depends on how the relaxation time changes with energy, and not on its length. The second set of values has scattering in proportion to the density of states, which in doped crystals missed measurements by more, nearly always falling short, and sometimes had the wrong sign.", "The highest power factor is sought among the dopings of 10¹⁷ to 10²¹ per cm³ that give the coefficient the carriers' own sign, and leave the Fermi level within 0.5 eV of the gap.", "Doping only moves the Fermi level in the static crystal's bands, which is crude at 10²¹ per cm³. Phonon drag and polarons are left out, and whether the crystal can be so doped or so heated isn't calculated.", "The remaining notes are on the crystal's structure and ground state.", "The gap in r²SCAN+rVV10 is typically 20 to 30% too narrow, by our tests."], "caution": "Some of these results are doubtful; see the notes after them.", "values": {"net_doping_per_cm3": [1e+18, 1e+19, 1e+20, 1e+21], "seebeck_coefficient_microvolt_per_K": {"300 K": [-362, -176, -51, null], "600 K": [-452, -258, -96, null], "900 K": [-506, -310, -134, null]}, "seebeck_coefficient_with_scattering_by_density_of_states_microvolt_per_K": {"300 K": [-313, -136, -30, null], "600 K": [-403, -212, -63, null], "900 K": [-455, -261, -92, null]}, "conductivity_over_relaxation_time_1e18_per_ohm_m_s": {"300 K": [0.077, 0.76, 7.1, null], "600 K": [0.075, 0.74, 7.0, null], "900 K": [0.072, 0.72, 6.9, null]}, "fermi_level_above_the_conduction_band_bottom_eV": {"300 K": [-0.04, 0.03, 0.21, null], "600 K": [-0.14, -0.01, 0.2, null], "900 K": [-0.26, -0.08, 0.18, null]}, "conductivity_mass_in_electron_masses": {"300 K": [0.37, 0.37, 0.39, null], "600 K": [0.38, 0.38, 0.4, null], "900 K": [0.39, 0.39, 0.41, null]}, "seebeck_mass_in_electron_masses": {"300 K": [0.36, 0.36, 0.37, null], "600 K": [0.36, 0.36, 0.37, null], "900 K": [0.37, 0.37, 0.37, null]}, "highest_power_factor_over_relaxation_time_1e10_W_per_m_K2_s": {"300 K": 2.5, "600 K": 6.9, "900 K": 12}, "doping_at_that_power_factor_per_cm3": {"300 K": 2e+19, "600 K": 5e+19, "900 K": 1e+20}, "seebeck_coefficient_at_that_power_factor_microvolt_per_K": {"300 K": -128, "600 K": -135, "900 K": -134}, "gap_of_these_bands_eV": 2.41}, "structure": {"cell": {"a": 7.707}, "sites": [["Rb", "8c", 0.25, 0.25, 0.25], ["S", "4a", 0, 0, 0]], "relaxed_in": "r²SCAN+rVV10", "starting_structure": "a measured one from the Crystallography Open Database"}, "ground_state": {"method": "r²SCAN+rVV10", "program": "dft", "energy_above_hull_meV_per_atom": 0, "magnetic_order": "none"}, "notes_on_the_results": {"notes": ["The bands have a gap of 2.41 eV, against a gap of 2.41 eV without spin–orbit coupling. Without spin–orbit coupling the ground state has a narrower gap, of 2.28 eV, but these bands' own was kept.", "Within 0.3 eV of their bottom, the conduction bands have minima at Γ (one valley).", "A null Seebeck coefficient at one doping is where the Fermi level would lie over 0.5 eV beyond the gap, which wasn't calculated."]}, "run_times": {"this_property": ["r²SCAN single point, 2 runs (3 atoms): 3 s (5×5×5 k-mesh) and 3 s (7×7×7 k-mesh) on 4 vCPUs (AMD EPYC).", "r²SCAN single point with band energies, 2 runs (3 atoms, 5×5×5 k-mesh): 4 s (bands at 6 k-points) and 5 s (bands at 33 k-points) on 4 vCPUs (AMD EPYC).", "r²SCAN+SOC single point with band energies, 3 runs (3 atoms, 5×5×5 k-mesh): from 5 s (bands at 10 k-points) to 11 s (bands at 61 k-points) on 4 vCPUs (AMD EPYC), summing to 24 s.", "BoltzTraP2, band interpolation and Boltzmann transport (3 atoms, 4 bands, 55 irreducible k-points): 6 s on 4 vCPUs (AMD EPYC).", "BoltzTraP2, band interpolation and search for valleys (3 atoms, 4 bands, 55 irreducible k-points): 2 s on 4 vCPUs (AMD EPYC).", "Together these used 3.1 vCPU-minutes."]}}